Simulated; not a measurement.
{"formula": "ZrAs2Te", "space_group": "Pm", "property": "one free layer's structure and bands, and the energy to peel it off the crystal", "method": {"name": "r²SCAN+rVV10, with HSE06 for the gap that is marked so", "program": "dft", "known_error": "In our tests its exfoliation energies lay within the wide scatter of measurements for three crystals and 35% under the one measurement for a fourth, the gaps of 11 monolayers were on average a fifth narrower than tunnelling spectra give on a substrate (which itself narrows them), and the ionisation energies of three dichalcogenides were within 0.15 eV of the usual values on a substrate, so that with the narrow gaps their affinities came out 0.4 to 0.6 eV too large, while wide-gap BN's ionisation energy was 1.5 eV too small. Those tests were all without HSE06."}, "notes": ["A layer's two faces differ, and the crystal's layers all point one way, so the free layer's energy includes that of the field across it, which the crystal lacks.", "X lies along the layer's a, and Y along its b.", "Here k is in the reciprocal vectors of the layer's cell.", "The layer is polar, so its ionisation energies and affinities are for its lower face and then its upper one, by the heights in its structure.", "The layer's other figures leave out spin–orbit coupling.", "The layer was relaxed with about 14 Å of vacuum between its images, keeping its symmetry, and wasn't tested for distortions or unstable vibrations. Its cell is converged to about 0.3% by its stress, with any steps made between relaxations in fixed cells.", "The space group and the ground state are the bulk crystal's, as are the sizes of the errors in the later notes, though their warnings about the method hold for the layer too."], "caution": "Some of these results are doubtful; see the notes after them.", "structure": {"free_layer": {"layer_group_in_its_standard_setting": "pm11", "cell": {"a": 3.712, "b": 3.793, "gamma": 90.0}, "columns": ["element", "x", "y", "height_Å"], "atoms": [["Zr", 0.0, 0.2527, -0.478], ["As", 0.0, 0.7344, 1.576], ["As", 0.5, 0.3045, 1.824], ["Te", 0.5, 0.7455, -1.824]], "relaxed_in": "r²SCAN+rVV10"}, "bulk_crystal": {"cell": {"a": 3.793, "b": 3.712, "c": 7.194, "beta": 91.5}, "sites": [["Zr", "1a", 0, 0, 0], ["As", "1a", 0.4665, 0, 0.7117], ["As", "1b", 1.0334, 0.5, 0.6812], ["Te", "1b", 0.5021, 0.5, 0.1863]], "relaxed_in": "r²SCAN+rVV10", "starting_structure": "a calculated one from the Alexandria database"}}, "values": {"exfoliation_energy_meV_per_Å2": 19.9, "exfoliation_energy_meV_per_atom": 70, "exfoliation_energy_from_a_better_stacking_meV_per_Å2": 21.3, "layer_band_gap_eV": 0.3, "layer_gap_is_direct": false, "layer_least_direct_gap_eV": 0.6, "layer_valence_top_at": "a point near k = (0.17, 0.22)", "layer_conduction_bottom_at": "X", "layer_band_gap_hse06_eV": 0.47, "layer_band_gap_with_spin_orbit_eV": 0.26, "layer_ionisation_energy_eV": [5.23, 5.62], "layer_electron_affinity_eV": [4.93, 5.32], "layer_step_in_vacuum_level_eV": 0.39, "layer_magnetic_order": "none", "layer_thickness_between_outermost_nuclei_Å": 3.65, "layer_strain_when_freed_percent": 0.0, "layer_spacing_in_the_crystal_Å": 7.19, "shortest_contact_between_layers_Å": 4.02}, "ground_state": {"method": "r²SCAN+rVV10", "program": "dft", "energy_above_hull_meV_per_atom": 100, "magnetic_order": "none"}, "notes_on_the_results": {"notes": ["By an estimate from runs of rigid layers, the crystal would gain 1.4 meV/Å² by sliding its layers to another stacking.", "Where the edges lie is less sure than the gap, since other valleys may come close.", "In HSE06, by the DFT code, at the same positions and without spin–orbit coupling or a dipole correction, the layer's gap is 0.47 eV, indirect by 0.31 eV. The crystal's gap in HSE06 is 0.23 eV.", "In the DFT code's r²SCAN+rVV10, with no dipole correction, the layer's gap is 0.26 eV with spin–orbit coupling and 0.30 eV without.", "The shortest contact between the crystal's layers is As–Te, which may be partly a chemical bond, unlike those in the van der Waals crystals of our tests.", "The remaining notes are on the crystal's structure and ground state.", "In r²SCAN+rVV10, a gap as narrow as this crystal's is often half the real one, or less."]}, "run_times": {"this_property": ["r²SCAN+rVV10 single point, 27 runs (4 atoms, 2,250 k-points): 15 to 55 s each on 16 vCPUs, summing to 12 min.", "r²SCAN+rVV10 single point, 3 runs (4 atoms): from 9 s (50 k-points) to 29 s (225 k-points, cell with vacuum) on 4 vCPUs (Intel Xeon), summing to 49 s.", "r²SCAN+rVV10 relaxation in a fixed cell, 3 runs (4 atoms, 225 k-points, cell with vacuum): from 11 s to 16 s (both of those: 6 steps) on 16 vCPUs, summing to 40 s.", "r²SCAN+rVV10 single point with band energies, 2 runs (4 atoms, 72 k-points, bands at 151 k-points, cell with vacuum): 9 to 10 s each on 16 vCPUs (AMD EPYC).", "r²SCAN+rVV10 single point with band energies, 4 runs (4 atoms, 72 k-points, cell with vacuum): from 15 s (bands at 30 k-points) to 27 s (bands at 70 k-points) on 4 vCPUs (Intel Xeon), summing to 88 s.", "HSE06 single point with band energies, 4 runs (4 atoms): from 16 s (144 k-points, bands at 8 k-points) to 48 s (98 k-points, bands at 6 k-points) on 16 vCPUs (AMD EPYC), summing to 1.9 min.", "r²SCAN+rVV10+SOC single point with band energies (4 atoms, 50 k-points, bands at 16 k-points): 13 s on 16 vCPUs (AMD EPYC).", "Together these used 4.2 vCPU-hours."]}}